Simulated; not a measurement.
{"formula": "NaScVBr6", "space_group": "P-31c", "property": "band gap", "method": {"name": "HSE06, without phonons or spin–orbit coupling", "program": "dft", "known_error": "In our tests on 44 magnetic insulators of 3d metals, HSE06 missed the measured gap, mostly an edge of absorption, by 0.7 eV on average, and was usually too wide."}, "notes": ["The least direct gap is taken within one spin.", "HSE06's band edges were sought on its k-mesh, at points where the ground state's bands lie at or near their edges, and where its own levels pointed to a narrower gap. So a place that symmetry doesn't fix is usually taken from those bands, and is only rough.", "Excitations within a partly filled d shell can absorb light far below this gap.", "Coordinates of k are in the reciprocal axes of the conventional cell.", "The remaining notes are on the crystal's structure and ground state.", "r²SCAN+U+rVV10 can choose the wrong magnetic order, or give one to a crystal that really has none."], "caution": "The crystal's structure or ground state is in some doubt; see the notes after the results.", "structure": {"cell": {"a": 6.725, "c": 12.827}, "sites": [["Na", "2b", 0, 0, 0], ["Sc", "2c", "1/3", "2/3", 0.25], ["V", "2d", "2/3", "1/3", 0.25], ["Br", "12i", 0.0003, 0.3553, 0.6321]], "relaxed_in": "r²SCAN+U+rVV10 (U = 1 eV on V)", "starting_structure": "a calculated one from the Alexandria database"}, "values": {"band_gap_eV": 3.15, "gap_type": "between opposite spins", "valence_top_at": "near k = (0.48, −0.08, 0.47)", "conduction_bottom_at": "M", "least_direct_gap_eV": 3.23, "least_direct_gap_at": "near k = (0.54, −0.08, 0.47)", "sizes_of_the_largest_moments_within_atomic_spheres_μB": {"V": 2.58}}, "ground_state": {"method": "r²SCAN+U+rVV10", "program": "dft", "energy_above_hull_meV_per_atom": 14, "band_gap_eV": 2.16, "magnetic_order": "ferromagnetic", "kind_of_order_is_decided_in_this_method": false}, "notes_on_the_results": {"notes": ["The valence top is in the majority spin, and the conduction bottom in the other.", "At their nearest, the two edges' k-points lie 0.25 Å⁻¹ apart.", "The remaining notes are on the crystal's structure and ground state.", "The magnetic order is undecided, since the lowest states are too close to rank with confidence."]}, "run_times": {"this_property": ["HSE06 single point with band energies (18 atoms, 18 k-points, bands at 4 k-points, spin-polarised): 87 s on 16 vCPUs (Intel Xeon)."]}}